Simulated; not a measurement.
{"formula": "ZrCuIn", "space_group": "P-62m", "property": "Bader charges", "method": {"name": "r²SCAN, with Bader's analysis of the density", "program": "our DFT code", "known_error": "In our tests on over 100 crystals, our DFT code's and VASP's mean charges of an element differed by 0.01 e in the median, and by about 0.3 e at most, in perchlorates, where our DFT code's match a calculation with all the electrons."}, "notes": ["Sites are numbered by element in the order of the structure's list, and are given only where an element's atoms differ by 0.05 e or more.", "A Bader charge is not an oxidation state: in a salt it's usually smaller, and in an alloy it also counts how the atoms share the space.", "Our own script averages the atoms' charges, and gives any maximum of the density on a bond between two like atoms of a non-metal or metalloid to those atoms.", "Electrons between the atoms, as in an electride, count as an atom's unless the density has a maximum there."], "structure": {"cell": {"a": 6.896, "c": 4.026}, "sites": [["Zr", "3f", 0.4151, 0, 0], ["Cu", "1a", 0, 0, 0], ["Cu", "2d", "1/3", "2/3", 0.5], ["In", "3g", 0.7439, 0, 0.5]], "relaxed_in": "r²SCAN", "starting_structure": "a calculated one from the Alexandria database"}, "values": {"mean_charges_e": {"Zr": 1.44, "Cu": -1.06, "In": -0.38}, "charges_of_unlike_sites_e": {"Cu1": -0.82, "Cu2": -1.18}, "mean_basin_volumes_Å3": {"Zr": 16.1, "Cu": 17.9, "In": 21.2}}, "ground_state": {"method": "r²SCAN", "program": "our DFT code", "energy_above_hull_meV_per_atom": 17, "magnetic_order": "none"}, "notes_on_the_results": {"notes": ["The remaining notes are on the crystal's structure and ground state.", "Another structure of this formula, one built by analogy with a form of ZrAuIn, in space group F-43m, lies 11 meV per atom below the crystal."]}, "run_times": {"this_property": ["Our DFT code, r²SCAN single point with Bader charges (9 atoms, 588 k-points): 73 s on 4 vCPUs (Intel Xeon)."]}}